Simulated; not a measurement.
{"formula": "MgHfPd2Cu2Al2", "space_group": "P-4m2", "property": "plasma frequency and Fermi velocity", "method": {"name": "r²SCAN", "program": "The DFT code and BoltzTraP2 26.3.1", "known_error": "In our tests on 28 metals, its plasma frequencies missed the measured ones by 13% in the median and were mostly too high, most of all in the magnets Fe and FeSn, at 1.7 and 2.6 times the measured."}, "notes": ["BoltzTraP2 interpolated the bands from 396 irreducible k-points. The sums over the Fermi surface are at 300 K, without spin–orbit coupling. The plasma frequency is Drude's, unscreened. All electrons are taken to have one mean free path λ, which isn't calculated. Correlations that make electrons heavier are left out."], "values": {"plasma_frequency_eV": 4.67, "rms_fermi_velocity_1e5_m_per_s": 5.75, "resistivity_times_mean_free_path_1e-16_ohm_m2": 14.3, "lowest_plasma_frequency_eV": 4.32, "highest_plasma_frequency_eV": 4.83, "resistivity_times_mean_free_path_along_best_axis_1e-16_ohm_m2": 13.8, "resistivity_times_mean_free_path_along_worst_axis_1e-16_ohm_m2": 15.4}, "structure": {"cell": {"a": 4.437, "c": 6.141}, "sites": [["Mg", "1a", 0, 0, 0], ["Hf", "1c", 0.5, 0.5, 0.5], ["Pd", "2g", 0, 0.5, 0.2551], ["Cu", "2g", 0, 0.5, 0.7555], ["Al", "1b", 0.5, 0.5, 0], ["Al", "1d", 0, 0, 0.5]], "relaxed_in": "r²SCAN", "starting_structure": "a calculated one from the Open Quantum Materials Database"}, "ground_state": {"method": "r²SCAN", "program": "dft", "energy_above_hull_meV_per_atom": 81, "magnetic_order": "none"}, "notes_on_the_results": {"notes": ["The plasma frequency is 4.83 eV in the ab plane and 4.32 along c, with a root mean square of 4.67. On their own k-mesh, these sums have 0.38 states per eV and atom at the Fermi level.", "The resistivity times λ is 13.8 × 10⁻¹⁶ Ω m² in the ab plane and 15.4 along c, with a harmonic mean of 14.3."]}, "run_times": {"this_property": ["r²SCAN single point with band energies, 2 runs (8 atoms, 392 k-points): 57 s (bands at 75 k-points) and 87 s (bands at 168 k-points) on 4 vCPUs (Intel Xeon).", "r²SCAN single point with band energies, 3 runs (8 atoms, 392 k-points): from 17 s (bands at 396 k-points) to 46 s (bands at 320 k-points) on 16 vCPUs (Intel Xeon), summing to 91 s.", "BoltzTraP2, band interpolation and Boltzmann transport, 3 runs (8 atoms, 6 bands): from 7 s (75 irreducible k-points) to 9 s (396 irreducible k-points) on 4 vCPUs (AMD EPYC), summing to 25 s.", "Together these used 36 vCPU-minutes."]}}